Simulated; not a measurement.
{"formula": "KNpN2", "space_group": "C2/m", "property": "phonon spectrum", "method": {"name": "harmonic phonons by finite displacements in r²SCAN", "program": "The DFT code for the forces and phonopy 4.13 for the interpolation, with our own scripts for the force constants and sums", "known_error": "Our tests against measurement had no spectrum whose electrons changed their state."}, "notes": ["Wavevectors q are in the reciprocal axes of the conventional cell.", "The vibrations are calculated without spin–orbit coupling, which can shift them with such heavy atoms.", "We haven't tested the vibrations of any compound of Np, Pu, Am or Cm against measurement.", "The remaining notes are on the crystal's structure and ground state.", "A partly filled 5f shell has several states in r²SCAN, and a calculation can end in one that is up to 0.1 eV per atom above the lowest, with another gap and another ranking of the magnetic orders. An order of the 5f electrons can distort a crystal far more here than it really does: in our tests it strained a cubic one by 3.5%.", "The ground state's moments on neptunium are the spins alone, without the orbital moments that spin–orbit coupling brings. The real moments on neptunium, and their order, may be quite different, or they may vanish.", "r²SCAN puts the filled 5f levels of neptunium too high and the empty ones too low, so the real gap may be much wider than r²SCAN's.", "With spin–orbit coupling a gap in r²SCAN is usually too narrow, so it needn't be nearer the real one than the gap without.", "r²SCAN can choose the wrong magnetic order, or give one to a crystal that really has none."], "caution": "Some of these results are doubtful; see the notes after them.", "values": {"has_imaginary_modes": null, "highest_frequency_cm-1": null, "mean_frequency_cm-1": null, "zero_point_energy_meV_per_atom": null, "vibrational_entropy_J_per_K_mol_atoms": null, "isochoric_heat_capacity_J_per_K_mol_atoms": null}, "structure": {"cell": {"a": 5.885, "b": 3.75, "c": 6.518, "beta": 102.9}, "sites": [["K", "2a", 0, 0, 0], ["Np", "2d", 0, 0.5, 0.5], ["N", "4i", 0.2616, 0, 0.6701]], "relaxed_in": "r²SCAN", "starting_structure": "a calculated one, made by putting other elements into a structure from the Materials Project or the Crystallography Open Database and relaxing it with the learned potential PET-OMat"}, "ground_state": {"method": "r²SCAN", "program": "dft", "energy_above_hull_meV_per_atom": 0, "magnetic_order": "antiferromagnetic", "kind_of_order_is_decided_in_this_method": false}, "notes_on_the_results": {"notes": ["The spectrum isn't settled, since shifts of the atoms by about 0.003 Å changed the energy or the moments by more than harmonic forces allow.", "So the following numbers, which the forces give all the same, don't count as values. They may be far off, and show neither that the crystal is stable nor that it would distort. They were found by frozen waves at 6 distinct wavevectors, interpolated by phonopy from a superlattice that is at least 6 Å across. The lowest mode is 33 cm⁻¹ at q = (0, 0, 1/2).", "At Γ the optical modes are at 84, 97, 178, 288, 294, 298, 303, 604 and 614 cm⁻¹. That is without the field of a longitudinal wave, with which the highest is 780 cm⁻¹. No mode elsewhere is higher.", "On the zone's boundary, where a wave doubles the cell, the lowest mode at each point is 33 cm⁻¹ at q = (0, 0, 1/2), 80 cm⁻¹ at q = (1/2, 1/2, 1/2), 90 cm⁻¹ at q = (1/2, 1/2, 0), 99 cm⁻¹ at q = (1, 0, 0) and 106 cm⁻¹ at q = (1, 0, 1/2). The softest has 90% of its kinetic energy on Np, and moves the atoms mostly along a.", "The sums over the zone give a mean frequency of 271 cm⁻¹, a zero-point energy of 50.3 meV per atom, and at 298 K an entropy of 26.7 and a heat capacity of 21.0 J/(K·mol of atoms). The lowest gap in the spectrum runs from 214 to 240 cm⁻¹.", "The remaining notes are on the crystal's structure and ground state.", "The crystal's relaxation began in space group R-3m with 4 atoms in the primitive cell, and didn't keep that symmetry.", "The pattern of the opposed spins is in doubt, since the order that was lowest in rougher runs seems to lack a change of structure by which the ground state gained.", "Against the structure on which the magnetic orders were first compared, the lowest one's relaxation strains the crystal by up to 6.4% and shifts atoms by up to 0.24 Å."]}, "run_times": {"this_property": ["r²SCAN single point, 42 runs (spin-polarised): from 82 s (8 atoms, 168 k-points) to 21 min (16 atoms, 84 k-points) on 16 vCPUs (Intel Xeon), summing to 3.1 h.", "PBEsol+U single point, 5 runs (8 atoms, spin-polarised): from 14 s (48 k-points, light settings) to 56 s (315 k-points) on 4 vCPUs (Intel Xeon), summing to 2.4 min.", "PBEsol+U search for the lowest filling of the orbitals, 2 runs (8 atoms, 30 k-points, spin-polarised, light settings): 13 to 62 s each on 4 vCPUs (Intel Xeon).", "PBEsol+U relaxation (8 atoms, 72 k-points, spin-polarised, 10 steps): 3.9 min on 4 vCPUs (Intel Xeon).", "PBEsol+U single point with band energies (8 atoms, 315 k-points, bands at 139 k-points, spin-polarised): 25 s on 16 vCPUs (Intel Xeon).", "PBEsol+U single point with band energies (8 atoms, 315 k-points, bands at 33 k-points, spin-polarised): 52 s on 4 vCPUs (Intel Xeon).", "PBEsol+U DFPT permittivity and Born charges with their ground state (8 atoms, 120 k-points, 160-point k-mesh for the field's response in a reduced basis, 1,344-point k-mesh for the sum of the electric susceptibility, spin-polarised): 3.4 min on 16 vCPUs (Intel Xeon).", "phonopy, phonon spectrum and thermal properties from given force constants (4 atoms): 3 s on 4 vCPUs (AMD EPYC).", "Together these used 51 vCPU-hours."]}}